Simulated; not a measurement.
{"formula": "Tl2Ba2CaCu2O8", "space_group": "I4/mmm", "property": "relaxed structure and ground state", "method": {"name": "PBEsol", "program": "dft", "in_general": "The crystal is relaxed with density functional theory in a plane-wave PAW code, using PBEsol, a GGA functional, with spin. DFT starts from a learned potential's guess (PET-MAD or PET-OMat) where that lies near the starting structure, and from the starting structure too where the guess goes far. A few collinear magnetic orders are tried wherever a moment survives, and the relaxation keeps the starting symmetry unless such an order lowers it. All this is at 0 K, for perfectly ordered crystals, without zero-point energy, spin–orbit coupling, a Hubbard U or long-range dispersion forces."}, "values": {"volume_Å3_per_atom": 14.45, "density_g_per_cm3": 7.5, "formation_energy_eV_per_atom": -1.582, "band_gap_eV": 0.0, "magnetic_order": "none"}, "structure": {"cell": {"a": 3.814, "c": 29.788}, "sites": [["Tl", "4e", 0, 0, 0.2882], ["Ba", "4e", 0, 0, 0.1171], ["Ca", "2a", 0, 0, 0], ["Cu", "4e", 0, 0, 0.4497], ["O", "4e", 0, 0, 0.2189], ["O", "4e", 0, 0, 0.3557], ["O", "8g", 0, 0.5, 0.052]], "relaxed_in": "PBEsol", "starting_structure": "a calculated one from the Materials Project", "before_relaxation": {"space_group": "I4/mmm", "cell": {"a": 3.889, "c": 30.404}, "sites": [["Tl", "4e", 0, 0, 0.2877], ["Ba", "4e", 0, 0, 0.1172], ["Ca", "2a", 0, 0, 0], ["Cu", "4e", 0, 0, 0.4494], ["O", "4e", 0, 0, 0.2193], ["O", "4e", 0, 0, 0.3544], ["O", "8g", 0, 0.5, 0.0521]]}}, "notes_on_the_results": {"notes": ["Relaxed Tl₂Ba₂CaCu₂O₈: space group I4/mmm, 15 atoms in the primitive cell, 14.45 Å³ per atom, 7.50 g/cm³", "Neighbours: Tl has 6 O (1 at 2.01, 1 at 2.06 and 4 at 2.71 Å, the nearest two 180° apart). Ba has 9 O (4 at 2.72, 4 at 2.82 and 1 at 3.03 Å). Ca has 8 O at 2.46 Å [CaO₈ cube]. Cu has 5 O (4 at 1.91 and 1 at 2.80 Å) [CuO₄ square]. O1 has 5 Tl (1 at 2.06 and 4 at 2.71 Å) and 1 Ba at 3.03 Å. O2 has 1 Tl at 2.01 Å, 1 Cu at 2.80 Å and 4 Ba at 2.82 Å. O3 has 2 Cu at 1.91 Å (177° apart), 2 Ca at 2.46 Å and 2 Ba at 2.72 Å. The shortest Cu–Cu distance is 3.00 Å, Ca–Cu 3.09 Å, Ba–Cu 3.35 Å, Ba–Ca 3.49 Å, Tl–Tl 3.53 Å, Ba–Ba 3.81 Å, Ca–Ca 3.81 Å and Tl–Ba 3.90 Å.", "Formation energy: −1.582 eV per atom, from hcp Tl (space group P6_3/mmc), bcc Ba (space group Im-3m), fcc Ca (space group Fm-3m), fcc Cu (space group Fm-3m) and O₂ molecules.", "Magnetism: no moments. No lower state came from starting with parallel or opposed spins. The first, coarse run had moments, which died in the relaxation.", "Band gap (PBEsol): none, so it is a metal. The density of states at the Fermi level, averaged over about 0.1 eV, is 0.15 per eV per atom."]}, "run_times": {"this_calculation": ["PBEsol single point, 9 runs: from 9 s (15 atoms, 81 k-points, light settings) to 34 s (30 atoms, 64 k-points, spin-polarised, light settings) on 4 vCPUs (Intel Xeon), summing to 2.6 min.", "PBEsol single point, 3 runs (30 atoms, spin-polarised, light settings): from 9 s to 59 s (both of those: 64 k-points) on 16 vCPUs, summing to 78 s.", "PBEsol relaxation, 2 runs (15 atoms, 200 k-points, spin-polarised, 7 steps): 13 s each on 16 vCPUs (AMD EPYC).", "PBEsol single point with band energies (15 atoms, 200 k-points, bands at 119 k-points): 9 s on 16 vCPUs (AMD EPYC).", "Together these used 40 vCPU-minutes."]}}